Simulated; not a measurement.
{"formula": "SrMnO2Cl", "space_group": "Cmcm", "property": "magnetic ground state among collinear orders", "method": {"name": "r²SCAN+U (U = 1.7 eV on Mn)", "program": "dft", "known_error": "On oxides and halides with a U in our tests, it told rightly whether a magnet has a net moment or is an antiferromagnet in 158 of 184, missed measured ordered moments by 0.3 μB on average, and gave an order to 10 of 11 that really have none. Its competing phases and elements may have used any of our builds. Put on one zero, their energies agreed within 0.13 meV per atom in nine of ten, but about one magnetic run in fifty ended in another state."}, "notes": ["The moments are spins alone, and a site's is that within a sphere whose radius is about 0.4 of its atom's shortest bond.", "In our tests on oxides, the gap in r²SCAN with a U missed measured ones by 0.5 eV on average, and was about as often too wide as too narrow."], "caution": "Some of these results are doubtful; see the notes after them.", "values": {"magnetic_order": "antiferromagnetic", "kind_of_order_is_decided_in_this_method": true, "net_moment_μB_per_formula_unit": 0.0, "site_moments_μB": {"Mn": [3.2, -3.2]}, "list_of_orders": [{"order": "the ground state's order (spins opposed in all of the Mn–Mn pairs at 2.74 Å, all at 5.69 Å and half at 6.57 Å)", "energy_meV_per_magnetic_atom": -47}, {"order": "spins opposed in all of the Mn–Mn pairs at 2.74 Å, none at 5.69 Å and all at 6.57 Å", "energy_meV_per_magnetic_atom": -46}, {"order": "spins opposed in all of the Mn–Mn pairs at 2.74 Å, none at 5.69 Å and none at 6.57 Å", "energy_meV_per_magnetic_atom": -46}, {"order": "spins opposed in half of the Mn–Mn pairs at 2.74 Å, all at 5.69 Å and half at 6.57 Å", "energy_meV_per_magnetic_atom": -26}, {"order": "parallel spins", "energy_meV_per_magnetic_atom": 0}]}, "structure": {"cell": {"a": 5.709, "b": 11.847, "c": 5.445}, "sites": [["Sr", "4c", 0, 0.1216, 0.25], ["Mn", "4c", 0, 0.4936, 0.25], ["O", "8e", 0.273, 0, 0], ["Cl", "4c", 0, 0.7414, 0.25]], "relaxed_in": "r²SCAN+U (U = 1.7 eV on Mn)", "starting_structure": "a calculated one from the Alexandria database"}, "ground_state": {"method": "r²SCAN+U", "program": "dft", "energy_above_hull_meV_per_atom": 0}, "notes_on_the_results": {"notes": ["By their coarse meshes of k-points, the list's energies can be several meV off.", "Spins are opposed in all of the Mn–Mn pairs at 2.73 Å. The spins form alternating (112) layers, 2.4 Å apart.", "This is the lowest state found from nine collinear starts. The list's distances and energies, per Mn, are from rougher runs with fewer k-points, on the structure relaxed from parallel spins. With the two compared states relaxed and with the full k-points, this state lies 48 meV per Mn below parallel spins. The list leaves out further states, from −26 up.", "The electrons with a U may settle in several states, and this is the lowest that a search found in this cell."]}}